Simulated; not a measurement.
{"material": "amorphous Ge₂₀Te₅₈S₂₂", "nominal_atomic_percent": {"Ge": 20.0, "S": 22.0, "Te": 58.0}, "how_its_cells_were_made": "A learned potential (a NEP) cooled 6 melts of about 100 atoms (starting temperature 1200 K) at 0.7 K/ps, under 0.3 GPa, and another, PET-MAD, annealed them. VASP, in r²SCAN+rVV10 without spin, then relaxed each glass's atoms and volume at 0 K. The melts were cooled under a load, which was chosen to bring six trial glasses near their measured densities. So fast a quench leaves more disorder than a real glass has, and the composition may really crystallise or unmix.", "cell": "Number 2 of 6. One cell's values scatter about the glass's.", "atoms_in_the_cell": {"Ge": 20, "S": 22, "Te": 58}, "structure": {"method": "A learned potential's quench, last relaxed in r²SCAN+rVV10 by our DFT code.", "cubic_cell_side_angstrom": 14.894, "positions_angstrom": {"Ge": [[0.92, 9.03, 14.21], [10.1, 0.5, 9.81], [12.79, 11.09, 10.7], [1.1, 10.92, 11.88], [14.61, 3.79, 11.61], [12.8, 13.16, 1.68], [2.99, 0.39, 2.3], [7.98, 12.71, 8.6], [0.86, 4.82, 8.24], [8.85, 13.01, 0.65], [8.36, 3.33, 7.52], [5.18, 10.79, 9.21], [12.89, 13.84, 4.53], [12.45, 11.59, 6.94], [8.05, 9.31, 7.31], [8.76, 6.36, 5.51], [4.22, 12.51, 12.2], [7.88, 13.41, 12.13], [3.23, 9.51, 6.59], [11.31, 8.19, 7.04]], "S": [[7.63, 5.44, 7.21], [5.74, 12.76, 8.37], [2.4, 9.23, 12.52], [3.06, 10.46, 8.62], [11.5, 11.08, 8.88], [14.15, 3.84, 9.41], [6.28, 8.92, 8.64], [11.79, 9.87, 5.63], [5.29, 10.67, 11.44], [11.37, 13.36, 6.09], [7.76, 8.38, 5.28], [14.73, 10.99, 13.73], [13.47, 11.96, 3.47], [9.59, 8.24, 8.47], [10.97, 6.54, 5.57], [7.74, 11.98, 13.85], [2.2, 12.77, 11.22], [14.8, 10.25, 10.14], [8.75, 14.7, 8.0], [11.88, 14.87, 2.81], [8.7, 11.97, 10.56], [8.67, 11.41, 6.9]], "Te": [[3.81, 6.93, 6.77], [2.12, 9.1, 1.61], [11.01, 3.25, 1.39], [1.47, 5.71, 12.11], [5.78, 2.94, 0.64], [2.9, 2.06, 11.04], [3.75, 4.07, 14.06], [4.1, 1.56, 4.41], [3.59, 12.3, 14.75], [9.61, 6.49, 13.39], [12.88, 4.95, 2.42], [12.57, 1.89, 14.42], [5.36, 7.43, 2.29], [0.83, 9.81, 5.63], [4.76, 9.81, 0.43], [5.65, 14.62, 11.65], [2.41, 3.15, 6.95], [14.43, 6.12, 6.41], [8.0, 7.01, 1.51], [6.27, 1.99, 8.34], [4.77, 0.17, 0.39], [2.17, 4.42, 1.61], [14.84, 0.3, 5.55], [4.51, 4.84, 3.06], [14.26, 8.69, 2.82], [11.44, 9.46, 12.26], [13.37, 7.65, 8.49], [3.87, 12.97, 5.28], [2.21, 6.67, 9.53], [11.17, 11.85, 0.16], [2.21, 12.89, 3.04], [11.34, 6.89, 11.13], [12.01, 3.0, 6.91], [6.77, 1.31, 3.64], [14.3, 6.9, 13.88], [10.02, 3.21, 9.51], [9.5, 0.5, 12.52], [12.69, 14.87, 9.32], [4.92, 4.21, 9.19], [0.61, 1.52, 12.44], [7.37, 12.05, 2.6], [12.96, 13.5, 11.66], [2.15, 0.97, 8.6], [12.28, 4.12, 12.71], [7.82, 8.33, 12.37], [0.74, 1.54, 1.56], [9.68, 2.47, 5.43], [8.67, 0.65, 0.48], [0.05, 13.97, 0.39], [12.41, 7.5, 1.21], [2.21, 6.23, 4.61], [6.14, 4.33, 11.76], [5.59, 6.78, 12.87], [13.74, 2.72, 4.72], [7.93, 13.9, 4.51], [0.13, 12.17, 6.93], [5.02, 10.51, 5.03], [8.48, 4.93, 3.32]]}}, "density": {"method": "The volume that VASP's r²SCAN+rVV10 gave after the learned potential's quench.", "known_error": "It was about 4% under the measured density in 32 chalcogenide glasses and films.", "g_per_cm3": 4.8}, "thermal_conductivity": {"method": "Calculated by the harmonic theory of Allen and Feldman, in r²SCAN+rVV10 without spin, by our plane-wave PAW DFT code. That relaxed the cell's atoms again at its volume, to 0.003 eV/Å, and found its force constants by perturbation theory, at 300 eV and Γ. They were interpolated to 4×4×4 wavevectors, with the long-ranged forces of the Born charges. A mode's diffusivity sums its couplings to the others by the heat flux, and we gave that sum's delta function a Gaussian's standard deviation of 0.36 meV, which is four spacings of the lower half of the modes. The modes have Bose–Einstein statistics, and the structure is frozen at every temperature. Anharmonicity, the long free paths of sound waves, any electrons' heat and a film's interfaces are left out.", "known_error": "It usually reads low, and it failed its check on changes. For about 35 chalcogenide glasses and films at room temperature, it gave a median of about 0.75 of the measured value, and 0.6 to 1.15 for eight in ten. Most bulk selenides read about 0.7, as did Ge₂Sb₂Te₅, the best-measured film, while one laboratory's films and two Te-rich glasses mostly read high. It followed the changes among bulk Ge–Ga–Se glasses, but among like tellurides it did worse than assuming none. Other temperatures are unchecked, and many such glasses soften or crystallise below 600 K.", "at_300_k_w_per_m_k": 0.131, "along_x_y_and_z_at_300_k_w_per_m_k": [0.134, 0.125, 0.133], "by_temperature_w_per_m_k": {"100 K": 0.121, "150 K": 0.126, "200 K": 0.129, "250 K": 0.13, "300 K": 0.131, "400 K": 0.132, "500 K": 0.132, "600 K": 0.132}}, "dielectric_response": {"method": "Perturbation theory in r²SCAN+rVV10 by our DFT code, on one shifted k-point, with the ions' part from the harmonic modes at Γ. One soft mode can dominate that part in a cell.", "known_error": "These weren't checked against measurements, and defect levels in a quenched cell's gap can inflate them. In 99 chalcogenide cells the electronic constant was a median 6% above that of a method in VASP, and the static one 9%. In this cell, the program warned that the k-points may be too few for this response.", "electronic_dielectric_constant": 12.4, "static_dielectric_constant": 20.3, "mean_born_charges_e": {"Ge": 2.58, "S": -1.84, "Te": -0.19}}, "run_times": ["r²SCAN+rVV10 relaxation, perturbation theory with a field and Allen–Feldman sums in our DFT code (100 atoms): 1,144 s on 16 vCPUs (AMD EPYC)."]}